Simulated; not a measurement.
{"formula": "SrGeTeO6", "space_group": "P312", "property": "doping limits", "method": {"name": "r²SCAN supercells of the charged native defects, at one k-point, corrected for their size, and set against HSE06's band edges", "program": "VASP 6.6.1, with our DFT code for the band edges and the permittivity, and pydefect 0.10.1 for the correction", "known_error": "Where two crystals' limits differed by 0.75 eV or more, the one with the lower value had reached the higher measured carrier density in 26 of 26 p-type pairs, mostly against three oxides, and 36 of 47 n-type ones, and in wide gaps the limits can be too hopeful by 0.7 eV or more."}, "notes": ["The limits are from vacancies of Sr, Ge, Te and O; the vacancy of a whole TeO₆ ion; interstitial Sr, Ge, Te and O; the antisites O on Sr, O on Te, O on Ge, Sr on O, Te on O, Te on Sr, Te on Ge, Ge on O, Ge on Sr, Sr on Te and Ge on Te. Net charges are in brackets, with any spin. With its electrons paired, each is taken at its usual charges, or, if it has none, at growing charges of both signs, up to one that is too great for it, and beyond 4 only as far as its ions' full charges lead. Unpaired electrons are tried where one of those states has a level for them. A listed state needn't be the defect's stable one anywhere in the gap, and at a high charge may include carriers that the host traps beside it. No molecular ion was calculated as an interstitial. The supercell has 72 atoms, and its images lie 10.2 Å apart. There, at one mean-value k-point, away from Γ, VASP relaxed 138 defect structures with PBEsol, and then, with r²SCAN, each defect's best at each charge that it held. A relaxation stops, often at its first step in the second functional, once it is predicted to gain under 4 meV more in the first or 8 meV in the second, and that gain is counted. One that runs out of steps may have up to 50 meV left. The size correction (after Kumagai and Oba) uses a static permittivity of 6.9 to 10.1 by axis.", "A limit is the Fermi level at which the first of these native defects costs nothing, and says nothing of whether a dopant dissolves or is shallow.", "The remaining notes are on the crystal's structure and ground state.", "The gap in r²SCAN is typically 20 to 30% too narrow, by our tests."], "values": {"host_band_gap_eV": 5.13, "p_type_limit_above_valence_band_eV": 1.77, "n_type_limit_below_conduction_band_eV": null, "growth_for_these_limits": "the best for each doping", "are_only_lower_bounds": true}, "structure": {"cell": {"a": 5.079, "c": 5.442}, "sites": [["Sr", "1a", 0, 0, 0], ["Ge", "1d", "1/3", "2/3", 0.5], ["Te", "1f", "2/3", "1/3", 0.5], ["O", "6l", 0.004, 0.3823, 0.6977]], "relaxed_in": "r²SCAN", "starting_structure": "a measured one from the Crystallography Open Database"}, "ground_state": {"method": "r²SCAN", "program": "our DFT code", "energy_above_hull_meV_per_atom": 0, "magnetic_order": "none"}, "notes_on_the_results": {"notes": ["Aligned by the mean electrostatic potential, HSE06's valence-band top lies 0.84 eV below r²SCAN's, and its conduction-band bottom 0.33 eV above r²SCAN's, whose gap is 3.96 eV with the supercell's settings. These values leave out spin–orbit coupling, which hardly changes the ground state's gap. The chemical potentials are bounded by the crystal's competing phases, calculated in our DFT code with r²SCAN at 0 K, and by O₂ at 1000 K and 1 bar, with free energies from CODATA and the NIST-JANAF tables. Any lower form of its own formula is ignored.", "p-type limit: 1.77 eV, counted from the valence-band top into the gap. With the Fermi level there, Te on Ge (2+) costs nothing. This is in the growth that favours p-type doping most, with chemical potentials, counted from the elements at 0 K, of −6.02 eV for Sr, −3.28 eV for Ge, −1.84 eV for Te and −1.10 eV for O, in equilibrium with O₂ gas at 1000 K and 1 bar, solid SrGeO₃ from the Materials Project and solid SrGe₄O₉ from the Materials Project.", "In that growth, with the Fermi level at the valence-band top, the formation energies, in the order in which the donors would pin it, are −3.53 eV for Te on Ge (2+), −2.72 eV for interstitial Sr (2+), −2.49 eV for the O vacancy (2+), −4.62 eV for interstitial Ge (4+), −5.99 eV for Te on O (6+), −3.96 eV for interstitial Te (4+), −5.86 eV for Ge on O (6+), −4.68 eV for Te on O (5+, spin 1/2), −1.85 eV for Te on Sr (2+), −4.45 eV for Ge on O (5+, spin 1/2), −3.52 eV for Ge on O (4+), −3.40 eV for Te on Sr (4+), −4.21 eV for interstitial Te (5+, spin 1/2), −2.48 eV for Te on Sr (3+, spin 1/2), −4.80 eV for interstitial Te (6+), −2.38 eV for interstitial Ge (3+, spin 1/2), −2.65 eV for Te on O (4+), −1.93 eV for interstitial Te (3+, spin 1/2), −1.51 eV for Ge on O (3+, spin 1/2), −0.74 eV for interstitial Ge (2+), −0.36 eV for the O vacancy (+, spin 1/2), −0.34 eV for Te on Ge (+, spin 1/2), −1.64 eV for the TeO₆ vacancy (5+, spin 1/2), −1.76 eV for the TeO₆ vacancy (6+), −0.82 eV for Te on O (3+, spin 1/2), −0.76 eV for Sr on O (4+), −0.34 eV for Ge on Sr (2+), −0.09 eV for Ge on Sr (3+, spin 1/2), 0.59 eV for Sr on O (3+, spin 1/2), 0.89 eV for Ge on O (2+), 1.35 eV for Te on O (2+), 1.92 eV for Sr on O (2+), 1.43 eV for Te on Sr (+, spin 1/2), 4.46 eV for O on Sr (3+, spin 3/2), 6.24 eV for O on Te (4+), 5.87 eV for O on Te (3+, spin 1/2), 2.43 eV for Ge on Sr (+, spin 1/2), 5.07 eV for O on Sr (2+, spin 1), 7.49 eV for O on Ge (2+, spin 1), 8.08 eV for O on Te (2+), 4.45 eV for Te on O (+, spin 1/2), 5.84 eV for O on Sr (+, spin 1/2), 5.86 eV for Sr on O (+, spin 1/2), 8.37 eV for O on Ge (+, spin 1/2) and 9.18 eV for O on Te (+, spin 1/2). Where a defect costs more at a greater charge, by these energies it never takes that charge with the Fermi level in the gap. Te on Ge (2+) has 6 O at 1.93 Å, where Ge had 6 O at 1.90 Å.", "n-type limit: not settled, since a calculation gave no energy for the Te vacancy (6−), which might pin first. The structures that did settle put it at 0.44 eV or more, counted from the conduction-band bottom into the gap. With the Fermi level at that value, Ge on Te (2−) costs nothing. This is with chemical potentials, counted from the elements at 0 K, of −6.24 eV for Sr, −3.77 eV for Ge, −1.11 eV for Te and −1.10 eV for O, in equilibrium with solid SrTeO₄ from the Materials Project, solid Sr₃Te₄O₁₁ from the Materials Project and solid SrTe₃O₈ from the Materials Project.", "In that growth, with the Fermi level at the conduction-band bottom, the formation energies, in the order in which the acceptors would pin it, are −0.87 eV for Ge on Te (2−), −0.73 eV for the Sr vacancy (2−), 0.16 eV for the Ge vacancy (4−), 1.19 eV for the Ge vacancy (3−, spin 1/2), 2.05 eV for O on Ge (4−), 1.09 eV for interstitial O (2−), 3.30 eV for O on Sr (4−), 2.59 eV for O on Ge (3−, spin 1/2), 2.89 eV for O on Sr (3−, spin 1/2), 4.52 eV for Sr on Te (4−), 6.65 eV for O on Te (4−), 5.12 eV for Sr on Te (3−, spin 1/2), 3.58 eV for O on Sr (2−), 1.87 eV for Ge on Te (−, spin 1/2), 3.74 eV for O on Ge (2−), 1.98 eV for interstitial O (−, spin 1/2), 6.94 eV for O on Te (3−, spin 1/2), 5.77 eV for Te on O (2−), 6.59 eV for Ge on O (2−), 3.82 eV for the Sr vacancy (−, spin 1/2), 7.86 eV for O on Te (2−, spin 1), 4.20 eV for O on Sr (−, spin 1/2), 10.39 eV for Sr on O (2−), 5.80 eV for Te on O (−, spin 1/2), 6.00 eV for O on Ge (−, spin 1/2), 7.46 eV for Ge on O (−, spin 1/2), 9.58 eV for O on Te (−, spin 1/2) and 10.84 eV for Sr on O (−, spin 1/2). Where a defect costs more at a greater charge, by these energies it never takes that charge with the Fermi level in the gap. Ge on Te (2−) has 6 O at 1.91 Å, where Te had 6 O at 1.93 Å.", "HSE06 often falls short in a gap this wide. DD-RSH-CAM, a hybrid whose exact exchange follows the crystal's screening in r²SCAN, puts the band edges 7.2 eV apart, by our DFT code and without spin–orbit coupling. In oxides that is often 0.5 eV or more too wide. With its edges in place of HSE06's, the same defects would give a p-type limit of 3.18 eV. In our tests on four oxides and nitrides, published n-type limits lay within about 0.2 eV of DD-RSH-CAM's, and three p-type ones between the two hybrids'.", "O on Sr (4+), O on Ge (4+), O on Ge (3+), Te on O (8+) and Te on O (7+) are left out, since each doesn't hold that charge here, and takes electrons from the valence band or from distant atoms. O on Te (6−), O on Te (5−), Sr on O (4−), Te on O (4−), Ge on O (4−), Ge on O (3−), Ge on Te (4−) and Ge on Te (3−) are left out, since each doesn't hold that charge here, and gives electrons to the conduction band or to distant atoms. O on Ge (6−) is left out, since it gave no energy, so a limit may in truth lie deeper in the gap. Whether a defect holds a charge was tested only in PBEsol or r²SCAN, so a state that is left out might be held with the Fermi level between r²SCAN's band edge and HSE06's. One of the runs for O on Te (6−) gave no usable energy, so a cheaper form may have been missed. A hole or an electron in a wide orbital that is made of a band's own states is taken to move with that band's edge from r²SCAN to HSE06. The formation energies above include that change, which is 0.84 eV for Ge on Sr (3+, spin 1/2) and 0.84 eV for the Sr vacancy (−, spin 1/2)."]}, "run_times": {"this_property": ["Our DFT code, r²SCAN single point (9 atoms, 81 k-points): 11 s on 4 vCPUs (AMD EPYC).", "Our DFT code, HSE06 single point with band energies (9 atoms, 4×4×4 k-mesh, bands at 1 k-point): 19 s on 16 vCPUs (AMD EPYC).", "Our DFT code, r²SCAN single point with band energies (9 atoms, 6×6×6 k-mesh, bands at 4 k-points): 11 s on 4 vCPUs (AMD EPYC).", "Our DFT code, r²SCAN DFPT Γ-point phonons, permittivity and Born charges with their ground state (9 atoms, 81 k-points, further k-points of its own for the field's response): 14 s on 16 vCPUs (AMD EPYC).", "pydefect, finite-size charge corrections, 213 runs: 1 to 4 s each on 4 vCPUs, summing to 8.1 min.", "Our DFT code, r²SCAN DFPT permittivity and Born charges with their ground state (9 atoms, 81 k-points, further k-points of its own for the field's response): 16 s on 4 vCPUs (AMD EPYC).", "Our DFT code, RPA@r²SCAN dielectric matrix at one q-point with its ground state (9 atoms, 2×2×2 k-mesh, 1,091 empty bands, 150 eV screening cutoff): 17 s on 16 vCPUs (AMD EPYC).", "Our DFT code, DD-RSH-CAM single point (9 atoms, 4×4×4 k-mesh): 19 s on 16 vCPUs (AMD EPYC).", "Our DFT code, DD-RSH-CAM's screened stand-in single point with band energies (9 atoms, 4×4×4 k-mesh, bands at 1 k-point): 30 s on 16 vCPUs (AMD EPYC).", "Its runs, timed or not, include those on the perfect crystal, and any on an element, but not those behind its hull of competing phases."]}}